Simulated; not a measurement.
{"formula": "PbTiO3", "space_group": "P4mm", "property": "a dopant's or impurity's charge states, levels and formation energy", "of": {"defect": "interstitial Mo"}, "series": ["Guests between the atoms in PbTiO3 (P4mm)", "Mo between the atoms in different crystals"], "results": {"r²SCAN": {"method": {"name": "r²SCAN supercell at one k-point, searched from several starting structures in PBEsol, with more supplied afterwards, corrected for its size, and set against HSE06's band edges, with the energies of the states that are stable or nearly so from a larger supercell of 115 atoms", "program": "VASP 6.6.1 for the supercells and the alignment of the band edges, and our DFT code for the host's permittivities, gap in HSE06 and competing phases, with our own scripts for the search, the relaxations and the size correction", "known_error": "As it's run here, against 10 measured levels of interstitials (all in Si or Ge), this method was 0.08 eV off on average, or 7% of the gap (18% at worst), where guessing mid-gap is 27% off. Any that it didn't find in the gap (2) count as at its edge. That passed our mark. As it's run here, against 33 measured levels of 4d and 5d metals on a site (21 in Si or Ge), this method was 0.18 eV off on average, or 14% of the gap (35% at worst), and mostly too high, where guessing mid-gap is 26% off. Any that it didn't find in the gap (5) count as at its edge. That passed our mark. The tests of the method as it's run here weren't blind: the calculation, and our rules for which values count, were refined after results on those cases had been seen, though nothing was fitted to them. Formation energies were checked only for 8 interstitial 3d metals in Si, and were 0.43 eV (16%) from measured ones on average, and mostly too low.", "formation_energies": "They are VASP's, all lowered by 0.14 eV, which is our DFT code's difference from it on single points at a charge of +4, each with its own elements. That is because VASP's PAW files here are lighter."}, "values": {"host_band_gap_in_HSE06_eV": 3.06, "stable_charges": [6, 5, 4, 2, 1, 0], "further_charges_may_be_stable": true, "transition_levels": [{"charges": "+6/+5", "above_valence_band_eV": 1.47, "below_conduction_band_eV": 1.58}, {"charges": "+5/+4", "above_valence_band_eV": 1.49, "below_conduction_band_eV": 1.57}, {"charges": "+4/+2", "above_valence_band_eV": 1.67, "below_conduction_band_eV": 1.38}, {"charges": "+2/+1", "above_valence_band_eV": 1.94, "below_conduction_band_eV": 1.11}, {"charges": "+1/0", "above_valence_band_eV": 2.21, "below_conduction_band_eV": 0.85}], "formation_energy_with_fermi_level_at_valence_band_top_eV": {"+6": -5.66, "+5": -4.18, "+4": -2.69, "+3": -0.86, "+2": 0.65, "+1": 2.6, "0": 4.81}, "formation_energy_with_fermi_level_in_mid_gap_eV": 3.42, "growth_for_these_energies": {"favours_the_defect": "most", "chemical_potentials_from_elements_at_0_K_eV": {"Mo": -1.07}, "in_equilibrium_with": ["elemental Pb", "solid PbMoO₄ from the Materials Project", "solid PbTi₃O₇ from the Materials Project"]}, "unpaired_electrons": {"+6": 0, "+5": 1, "+4": 2, "+2": 4, "+1": 3, "0": 2}}, "bader_charges": {"method": "Bader's partition of r²SCAN's density in our DFT code, on VASP's structures and spins, in units of e. They are usually much smaller than formal charges.", "by_the_cell's_charge": {"+6": {"guest": 2.88, "nearest_neighbours": [{"element": "O", "count": 5, "mean_charge": -1.13, "in_the_perfect_crystal": -1.25}]}, "+5": {"guest": 2.64, "nearest_neighbours": [{"element": "O", "count": 5, "mean_charge": -1.16, "in_the_perfect_crystal": -1.25}]}, "+4": {"guest": 2.08, "nearest_neighbours": [{"element": "O", "count": 6, "mean_charge": -1.2, "in_the_perfect_crystal": -1.24}]}, "+2": {"guest": 1.47, "nearest_neighbours": [{"element": "O", "count": 4, "mean_charge": -1.27, "in_the_perfect_crystal": -1.27}]}, "+1": {"guest": 1.27, "nearest_neighbours": [{"element": "O", "count": 4, "mean_charge": -1.27, "in_the_perfect_crystal": -1.27}]}, "0": {"guest": 1.09, "nearest_neighbours": [{"element": "O", "count": 4, "mean_charge": -1.28, "in_the_perfect_crystal": -1.27}]}}}, "second_code": {"method": "Our DFT code repeated the stable states in r²SCAN as single points on VASP's structures and spins, with its own PAW files and its own energies of the elements. It then searched each for a lower electronic state, with the spin free and the atoms held. The structures, the band edges, any change in a larger supercell and any hydrogen-like estimate are taken from the first calculation, so those aren't checked.", "levels_above_valence_band": {"(+6/+5)": {"VASP_eV": 1.47, "dft_eV": 1.48, "difference_as_percent_of_the_gap": 0.2}, "(+5/+4)": {"VASP_eV": 1.49, "dft_eV": 1.5, "difference_as_percent_of_the_gap": 0.5}, "(+4/+2)": {"VASP_eV": 1.67, "dft_eV": 1.68, "difference_as_percent_of_the_gap": 0.3}, "(+2/+1)": {"VASP_eV": 1.94, "dft_eV": 1.97, "difference_as_percent_of_the_gap": 0.8}, "(+1/0)": {"VASP_eV": 2.21, "dft_eV": 2.23, "difference_as_percent_of_the_gap": 0.8}}, "formation_energy_from_the_elements_in_mid_gap": {"VASP_eV": 2.49, "dft_eV": 2.35, "difference_as_percent": -5.7}, "search_by_charge": {"+6": "It found no state more than 0.05 eV lower.", "+5": "It found no state more than 0.05 eV lower.", "+4": "It found no state more than 0.05 eV lower.", "+2": "It found no state more than 0.05 eV lower.", "+1": "It found no state more than 0.05 eV lower.", "0": "It found no state more than 0.05 eV lower."}}, "g0w0": {"method": "Our DFT code ran G₀W₀ from r²SCAN, without spin–orbit coupling, on the host's own cell, with a k-mesh of 4×4×3, and on the defect's closed shells, with the supercell's 60 sites and one k-point. A closed shell's quasiparticle gives the level with the atoms held, and our own code corrects that for the cell's size, taking its charge as a point. VASP's energy of the relaxation that follows is added where an electron leaves, and subtracted where one arrives. A level that takes several electrons at once is the mean of its steps. These levels weren't converged in the cell's size or checked against measurements, and a d or f level can depend strongly on the functional from which G₀W₀ starts.", "host's_gap_eV": 3.33, "levels": {"(+6/+5)": {"r²SCAN's_level_as_percent_of_HSE06's_gap": 48, "G₀W₀'s_level_above_its_valence_band_eV": 1.75, "as_percent_of_its_gap": 53, "steps": [{"from_charge": 6, "to_charge": 5, "G₀W₀'s_level_with_the_atoms_held_eV": 2.17, "r²SCAN's_relaxation_energy_eV": 0.37, "change_in_a_larger_supercell_eV": -0.04}]}}}}, "HSE06": {"method": {"name": "HSE06 supercell at one k-point, with the atoms relaxed from where r²SCAN left them after a search in PBEsol, and from the structures that were supplied afterwards, and corrected for its size, with r²SCAN's changes of energy in a larger supercell of 115 atoms", "program": "Our DFT code, after the semilocal runs in VASP 6.6.1, with our own scripts for the search, the relaxations and the size correction", "known_error": "As it's run here, against 9 measured levels of interstitials (all in Si or Ge), this method was 0.13 eV off on average, or 12% of the gap (28% at worst), where guessing mid-gap is 26% off. Any that it didn't find in the gap (2) count as at its edge. That missed our pass mark, since it lacked over a fifth of the levels. It gave no value for 1 more. As it's run here, against 33 measured levels of 4d and 5d metals on a site (21 in Si or Ge), this method was 0.12 eV off on average, or 10% of the gap (32% at worst), and mostly too high, where guessing mid-gap is 26% off. Any that it didn't find in the gap (6) count as at its edge. That passed our mark. The tests of the method as it's run here weren't blind: the calculation, and our rules for which values count, were refined after results on those cases had been seen, though nothing was fitted to them."}, "values": {"host_band_gap_eV": 3.12, "stable_charges": [6, 5, 4, 2, 1, 0], "further_charges_may_be_stable": true, "transition_levels": [{"charges": "+6/+5", "above_valence_band_eV": 1.33, "below_conduction_band_eV": 1.79}, {"charges": "+5/+4", "above_valence_band_eV": 1.43, "below_conduction_band_eV": 1.69}, {"charges": "+4/+2", "above_valence_band_eV": 1.73, "below_conduction_band_eV": 1.38}, {"charges": "+2/+1", "above_valence_band_eV": 2.18, "below_conduction_band_eV": 0.94}, {"charges": "+1/0", "above_valence_band_eV": 2.42, "below_conduction_band_eV": 0.7}]}}, "DD-RSH-CAM": {"method": {"name": "DD-RSH-CAM supercell at one k-point, with the atoms relaxed from where r²SCAN left them after a search in PBEsol, and from the structures that were supplied afterwards, and corrected for its size, with r²SCAN's changes of energy in a larger supercell of 115 atoms", "program": "Our DFT code, after the semilocal runs in VASP 6.6.1, with our own scripts for the search, the relaxations and the size correction", "known_error": "As it's run here, against 9 measured levels of interstitials (all in Si or Ge), this method was 0.23 eV off on average, or 20% of the gap (54% at worst), and mostly too high, where guessing mid-gap is 26% off. Any that it didn't find in the gap (2) count as at its edge. That missed our pass mark, since it lacked over a fifth of the levels. It gave no value for 1 more. As it's run here, against 31 measured levels of 4d and 5d metals on a site (21 in Si or Ge), this method was 0.17 eV off on average, or 13% of the gap (32% at worst), and mostly too high, where guessing mid-gap is 25% off. Any that it didn't find in the gap (6) count as at its edge. That passed our mark. It gave no value for 2 more. The tests of the method as it's run here weren't blind: the calculation, and our rules for which values count, were refined after results on those cases had been seen, though nothing was fitted to them."}, "values": {"host_band_gap_eV": 3.86, "stable_charges": [6, 4, 2, 1, 0], "further_charges_may_be_stable": true, "transition_levels": [{"charges": "+6/+4", "above_valence_band_eV": 1.52, "below_conduction_band_eV": 2.34}, {"charges": "+4/+2", "above_valence_band_eV": 1.99, "below_conduction_band_eV": 1.87}, {"charges": "+2/+1", "above_valence_band_eV": 2.63, "below_conduction_band_eV": 1.23}, {"charges": "+1/0", "above_valence_band_eV": 2.78, "below_conduction_band_eV": 1.08}]}}}, "agreement": "The functionals r²SCAN, HSE06 and DD-RSH-CAM agree that this defect can turn positive (a donor level), but not on its charges: in r²SCAN and HSE06 it is stable at a charge of +6, +5, +4, +2, +1 and 0; in DD-RSH-CAM at +6, +4, +2, +1 and 0. A level counts here however deep it is, and needn't dope the crystal. Further charges may be stable in each. Of the levels that can be compared, (+2/+1) differs most: r²SCAN, HSE06 and DD-RSH-CAM put it 63%, 70% and 68% of the way up their gaps, and differ by 7% of the gap. These results aren't independent: they share the structures that were supplied, the hybrids otherwise start from r²SCAN's structures and spins, or from each other's, and try no other charge, and r²SCAN takes HSE06's band edges.", "formation_energy_from_the_elements_in_mid_gap": {"about": "The guest comes from its element at 0 K, and any atom that it replaces returns to its own, so no compound limits their chemical potentials. The Fermi level is in the middle of HSE06's gap, and each method has its own lowest charge there. The elements have r²SCAN's structures and magnetic orders in each method, but for weak moments and moves worth under 0.05 eV, and any change that r²SCAN found in a larger supercell is added in each. Unless it's noted otherwise, the r²SCAN and rev-vdW-DF2 values are VASP's, shifted by our DFT code's difference from it on single points in r²SCAN. The HSE06 value comes from the same code and supercells as its levels, with no dispersion forces. The rev-vdW-DF2 value comes from single points in VASP on r²SCAN's structures and spins, at each charge within 0.5 eV of the lowest in r²SCAN. HSE06's and rev-vdW-DF2's formation energies haven't been checked against measurements. HSE06's value rests on elemental Mo, and a hybrid is poorly suited to a metal with partly filled d bands.", "r²SCAN": {"program": "VASP, shifted towards our DFT code", "charge": 4, "energy_eV": 2.35}, "HSE06": {"program": "our DFT code", "charge": 4, "energy_eV": 2.17, "by_charge_with_fermi_level_at_valence_band_top_eV": {"+6": -6.83, "+5": -5.5, "+4": -4.07, "+2": -0.6, "+1": 1.58, "0": 3.99}}, "rev-vdW-DF2": {"program": "VASP, shifted towards our DFT code", "charge": 4, "energy_eV": 2.79}, "agreement": {"on_the_sign": "they agree", "spread_eV": 0.62, "spread_as_percent_of_the_mean_size": 25}}, "explaining_quantities": {"about": "These are for the first supercell, and the charges that came out stable, except those whose energy is only an estimate. Each functional relaxes from the last one's structure, and stops once it's predicted to gain under 8 meV more (16 in r²SCAN, after its first step), so distances may be a few hundredths of an Å off its own minimum, or still the last one's. One k-point can split bonds that should be equal, by as much as 6% for a soft centre in a narrow gap, and so a splitting of that size doesn't show a real distortion. A guest's move off its site may be false too. Orbitals are Kohn–Sham ones at the supercell's one k-point, which misses the band edges, and count from that functional's own valence-band top with no correction for the cell's charge, so they aren't transition levels. The nearest atoms needn't all be bonded.", "host_band_edges_on_r²SCAN's_structure_with_the_mean_potentials_aligned": {"r²SCAN": {"valence_band_top_eV": 0.0, "conduction_band_bottom_eV": 2.14}, "HSE06": {"valence_band_top_eV": -0.37, "conduction_band_bottom_eV": 2.69}}, "host_static_permittivity_in_r²SCAN_principal_values": [16.8, 52.2, 52.2], "r²SCAN": {"moments_and_shares": "within VASP's atomic spheres", "by_charge": {"+6": {"nearest_atoms_Å": {"O": [1.74, 1.88, 1.89, 1.92, 1.96]}, "largest_move_of_a_host_atom_Å": 4.66, "the_cell's_moment_μB": 0, "highest_filled_orbital": {"eV": -0.55, "percent_on_the_guest": 0}, "lowest_empty_orbital": {"eV": 1.75, "percent_on_the_guest": 43}}, "+5": {"nearest_atoms_Å": {"O": [1.73, 1.96, 1.97, 1.97, 1.99]}, "largest_move_of_a_host_atom_Å": 4.65, "the_cell's_moment_μB": 1, "moment_on_the_guest_μB": 0.71, "highest_filled_orbital": {"eV": 1.3, "percent_on_the_guest": 59}, "lowest_empty_orbital": {"eV": 1.86, "percent_on_the_guest": 1}}, "+4": {"nearest_atoms_Å": {"O": [1.97, 2.04, 2.1, 2.11, 2.12, 2.12]}, "largest_move_of_a_host_atom_Å": 0.79, "the_cell's_moment_μB": 2, "moment_on_the_guest_μB": 1.45, "highest_filled_orbital": {"eV": 0.85, "percent_on_the_guest": 59}, "lowest_empty_orbital": {"eV": 1.93, "percent_on_the_guest": 23}}, "+2": {"nearest_atoms_Å": {"O": [2.03, 2.03, 2.03, 2.03]}, "largest_move_of_a_host_atom_Å": 1.02, "the_cell's_moment_μB": 4, "moment_on_the_guest_μB": 2.55, "highest_filled_orbital": {"eV": 0.86, "percent_on_the_guest": 45}, "lowest_empty_orbital": {"eV": 1.77, "percent_on_the_guest": 16}}, "+1": {"nearest_atoms_Å": {"O": [2.06, 2.06, 2.07, 2.07]}, "largest_move_of_a_host_atom_Å": 0.98, "the_cell's_moment_μB": 3, "moment_on_the_guest_μB": 2.22, "highest_filled_orbital": {"eV": 1.28, "percent_on_the_guest": 29}, "lowest_empty_orbital": {"eV": 2.16, "percent_on_the_guest": 41}}, "0": {"nearest_atoms_Å": {"O": [2.06, 2.07, 2.07, 2.07]}, "largest_move_of_a_host_atom_Å": 0.9, "the_cell's_moment_μB": 2, "moment_on_the_guest_μB": 1.64, "highest_filled_orbital": {"eV": 1.67, "percent_on_the_guest": 42}, "lowest_empty_orbital": {"eV": 2.44, "percent_on_the_guest": 4}}}}, "HSE06": {"moments_and_shares": "Hirshfeld's and Voronoi's, in our DFT code", "by_charge": {"+6": {"nearest_atoms_Å": {"O": [1.71, 1.88, 1.88, 1.91, 1.95]}, "largest_move_of_a_host_atom_Å": 4.66, "the_cell's_moment_μB": 0, "highest_filled_orbital": {"eV": -0.6, "percent_on_the_guest": 0}, "lowest_empty_orbital": {"eV": 2.55, "percent_on_the_guest": 38}}, "+5": {"nearest_atoms_Å": {"O": [1.71, 1.96, 1.97, 1.98, 1.99]}, "largest_move_of_a_host_atom_Å": 4.65, "the_cell's_moment_μB": 1, "moment_on_the_guest_μB": 0.76, "highest_filled_orbital": {"eV": 0.9, "percent_on_the_guest": 52}, "lowest_empty_orbital": {"eV": 2.69, "percent_on_the_guest": 0}}, "+4": {"nearest_atoms_Å": {"O": [1.95, 2.03, 2.09, 2.09, 2.1, 2.11]}, "largest_move_of_a_host_atom_Å": 0.79, "the_cell's_moment_μB": 2, "moment_on_the_guest_μB": 1.41, "highest_filled_orbital": {"eV": 0.7, "percent_on_the_guest": 47}, "lowest_empty_orbital": {"eV": 2.91, "percent_on_the_guest": 20}}, "+2": {"nearest_atoms_Å": {"O": [2.02, 2.02, 2.02, 2.02]}, "largest_move_of_a_host_atom_Å": 1.05, "the_cell's_moment_μB": 4, "moment_on_the_guest_μB": 2.52, "highest_filled_orbital": {"eV": 1.05, "percent_on_the_guest": 36}, "lowest_empty_orbital": {"eV": 2.75, "percent_on_the_guest": 12}}, "+1": {"nearest_atoms_Å": {"O": [2.06, 2.06, 2.06, 2.06]}, "largest_move_of_a_host_atom_Å": 1.01, "the_cell's_moment_μB": 3, "moment_on_the_guest_μB": 2.13, "highest_filled_orbital": {"eV": 1.47, "percent_on_the_guest": 28}, "lowest_empty_orbital": {"eV": 3.03, "percent_on_the_guest": 32}}, "0": {"nearest_atoms_Å": {"O": [2.06, 2.06, 2.06, 2.06]}, "largest_move_of_a_host_atom_Å": 0.92, "the_cell's_moment_μB": 2, "moment_on_the_guest_μB": 1.59, "highest_filled_orbital": {"eV": 1.98, "percent_on_the_guest": 34}, "lowest_empty_orbital": {"eV": 3.38, "percent_on_the_guest": 15}}}}, "DD-RSH-CAM": {"moments_and_shares": "Hirshfeld's and Voronoi's, in our DFT code", "by_charge": {"+6": {"nearest_atoms_Å": {"O": [1.69, 1.88, 1.88, 1.9, 1.94]}, "largest_move_of_a_host_atom_Å": 4.69, "the_cell's_moment_μB": 0, "highest_filled_orbital": {"eV": -0.58, "percent_on_the_guest": 0}, "lowest_empty_orbital": {"eV": 3.08, "percent_on_the_guest": 41}}, "+4": {"nearest_atoms_Å": {"O": [1.96, 2.04, 2.07, 2.1, 2.1, 2.11]}, "largest_move_of_a_host_atom_Å": 0.79, "the_cell's_moment_μB": 2, "moment_on_the_guest_μB": 1.49, "highest_filled_orbital": {"eV": 0.44, "percent_on_the_guest": 44}, "lowest_empty_orbital": {"eV": 3.6, "percent_on_the_guest": 22}}, "+2": {"nearest_atoms_Å": {"O": [2.02, 2.02, 2.02, 2.02]}, "largest_move_of_a_host_atom_Å": 1.06, "the_cell's_moment_μB": 4, "moment_on_the_guest_μB": 2.63, "highest_filled_orbital": {"eV": 1.12, "percent_on_the_guest": 36}, "lowest_empty_orbital": {"eV": 3.44, "percent_on_the_guest": 12}}, "+1": {"nearest_atoms_Å": {"O": [2.06, 2.07, 2.07, 2.07]}, "largest_move_of_a_host_atom_Å": 1.01, "the_cell's_moment_μB": 3, "moment_on_the_guest_μB": 2.23, "highest_filled_orbital": {"eV": 1.69, "percent_on_the_guest": 27}, "lowest_empty_orbital": {"eV": 3.57, "percent_on_the_guest": 31}}, "0": {"nearest_atoms_Å": {"O": [2.06, 2.07, 2.07, 2.07]}, "largest_move_of_a_host_atom_Å": 0.91, "the_cell's_moment_μB": 2, "moment_on_the_guest_μB": 1.7, "highest_filled_orbital": {"eV": 2.14, "percent_on_the_guest": 32}, "lowest_empty_orbital": {"eV": 3.99, "percent_on_the_guest": 15}}}}}, "structure": {"host": {"relaxed_in": "r²SCAN", "relaxed_by": "our DFT code", "cell": {"a": 3.842, "c": 4.483}, "sites": [["Pb", "1a", 0, 0, 0], ["Ti", "1b", 0.5, 0.5, 0.4515], ["O", "1b", 0.5, 0.5, 0.8398], ["O", "2c", 0.5, 0, 0.3487]], "starting_structure": "a measured one from the Crystallography Open Database"}, "defect_in_r²SCAN": {"supercell_vectors_Å": [[7.685, -3.842, 4.483], [3.842, 7.685, -4.483], [-3.842, 7.685, 4.483]], "the_16_nearest_atoms_from_the_guest_by_charge_Å": {"+6": [["O", -0.01, 0.02, 1.74], ["O", -1.85, 0.07, -0.37], ["O", 0.02, -1.86, -0.33], ["O", 1.91, 0.04, -0.22], ["O", 0.1, 1.94, -0.24], ["O", 0.11, 0.09, -2.36], ["Pb", 2.04, 2.13, 1.25], ["Pb", -1.97, -2.01, -1.81], ["Pb", 2.05, -1.97, -2.0], ["Pb", -1.96, 2.06, -2.02], ["Pb", 2.04, 2.07, -2.14], ["Pb", -1.98, -1.84, 2.53], ["Pb", 2.01, -1.85, 2.5], ["Pb", -1.94, 1.96, 2.59], ["Ti", -3.84, 0.05, 0.12], ["Ti", 0.04, -3.86, 0.18]], "+5": [["O", -0.04, -0.01, 1.73], ["O", -1.91, 0.03, -0.42], ["O", 0.01, -1.93, -0.38], ["O", 1.95, 0.07, -0.25], ["O", 0.1, 1.97, -0.27], ["O", 0.1, 0.08, -2.38], ["Pb", 2.04, 2.09, 1.2], ["Pb", -1.95, -2.0, -1.82], ["Pb", 2.01, -1.97, -1.99], ["Pb", -1.95, 2.02, -2.01], ["Pb", 2.03, 2.06, -2.15], ["Pb", 2.01, -1.88, 2.48], ["Pb", -1.99, -1.87, 2.52], ["Pb", -1.97, 1.95, 2.57], ["Ti", -3.82, 0.03, 0.08], ["Ti", 0.03, -3.84, 0.15]], "+4": [["O", -1.47, 0.02, -1.31], ["O", 2.02, 0.01, -0.32], ["O", -1.25, -1.43, 0.9], ["O", 0.44, -1.81, -0.99], ["O", 0.44, 1.82, -0.99], ["O", -1.25, 1.45, 0.92], ["Pb", 0.45, 0.0, 2.63], ["Ti", -1.67, 2.01, -0.79], ["Ti", -1.67, -2.0, -0.82], ["Ti", 2.27, -1.99, -0.27], ["Ti", 2.27, 2.02, -0.21], ["Pb", 0.55, 0.1, -3.06], ["O", 2.19, -2.11, 1.5], ["O", 2.24, 2.07, 1.57], ["Pb", -3.32, -0.02, 1.94], ["O", -1.5, -2.01, -2.94]], "+2": [["O", 2.03, 0.01, -0.11], ["O", -2.03, 0.01, -0.09], ["O", 0.0, -2.03, -0.09], ["O", 0.0, 2.03, -0.09], ["Pb", -0.03, 0.08, -2.83], ["Ti", 2.01, -2.0, 0.26], ["Ti", -2.02, -2.0, 0.27], ["Ti", -2.01, 2.01, 0.3], ["Ti", 2.01, 2.02, 0.29], ["Pb", -0.01, -0.02, 2.89], ["O", 2.01, 1.98, 2.05], ["O", 2.03, -2.01, 2.02], ["O", -2.03, -2.01, 2.02], ["O", -2.02, 2.01, 2.05], ["O", 1.88, -1.88, -2.53], ["O", -1.87, -1.86, -2.56]], "+1": [["O", 0.01, 2.06, -0.1], ["O", 0.0, -2.06, -0.11], ["O", 2.06, 0.01, -0.12], ["O", -2.06, 0.01, -0.1], ["Ti", 1.96, -1.96, 0.23], ["Ti", -1.96, 1.97, 0.25], ["Ti", -1.98, -1.96, 0.23], ["Ti", 1.98, 1.97, 0.27], ["Pb", -0.01, 0.05, -2.84], ["Pb", -0.01, -0.03, 2.86], ["O", 1.99, 1.98, 2.03], ["O", 2.02, -2.01, 1.99], ["O", -2.01, 2.0, 2.01], ["O", -2.02, -2.01, 2.0], ["O", -1.84, -1.84, -2.61], ["O", 1.86, -1.87, -2.59]], "0": [["O", 0.01, 2.06, -0.1], ["O", 0.0, -2.06, -0.09], ["O", 2.07, 0.02, -0.13], ["O", -2.07, 0.01, -0.09], ["Pb", 0.0, 0.04, -2.75], ["Ti", 1.96, -1.95, 0.26], ["Ti", -1.96, -1.95, 0.24], ["Ti", -1.95, 1.97, 0.27], ["Ti", 1.97, 1.97, 0.29], ["Pb", -0.01, -0.01, 2.86], ["O", 1.97, 1.95, 2.05], ["O", -2.0, -2.02, 2.01], ["O", 2.01, -1.99, 2.03], ["O", -1.99, 2.0, 2.04], ["O", -1.83, -1.82, -2.61], ["O", 1.87, -1.86, -2.62]]}}}, "notes": {"on all the methods": ["Charges from +6 to 0 were calculated, in a supercell of 60 atoms whose images lie 9.7 Å apart. There, at one mean-value k-point, away from Γ, VASP relaxed 141 defect structures with PBEsol, and then, with r²SCAN, the best at each charge that the defect held. A relaxation stops, often at its first step in the second functional, once it is predicted to gain under 4 meV more in the first or 8 meV in the second (16 after its first step), and that gain is counted. One that runs out of steps may have up to 50 meV left. The size correction (after Kumagai and Oba) uses a static permittivity of 17 to 52 by axis. Of the structures in PBEsol, 84 began from random places, at charges of +6, +5, +4, +3, +2, +1 and 0, and 17 of these came to no usable end. Where PBEsol left other forms near the best there, the lowest few were relaxed in r²SCAN too. Last, ten in PBEsol began from the best structure of a nearby charge. That stage, with its finds carried to nearby charges, lowered the first supercell's own state by 0.30 eV at +4 and 0.12 eV at +3. Since the first supercell's size can decide between close structures, two more of them, at charges of +6 and +5, were relaxed in r²SCAN in a larger one too. For the charge +6 such a structure lies 0.10 eV (3% of HSE06's gap) below the earlier choice there, and 0.06 eV below it in the first supercell. It takes that one's place in both cells. For the charge +5 such a structure lies 0.12 eV (4% of HSE06's gap) below the earlier choice there, and 0.10 eV below it in the first supercell. It takes that one's place in both cells. Unless it was supplied later, a structure that was replaced didn't go on to the hybrids, in which it could be the lower. After all that, two more structures were supplied, since other runs of ours suggested a lower state or a further stable charge. At +6 and +5 there were two that we had reached by relaxations, at this charge or others, from a starting structure with the guest in a host atom's place and that atom beside it. Each was relaxed in r²SCAN in the first supercell and, if it was sound there, in the larger one, which decides. That lowered r²SCAN's own state by 1.11 eV at +6 and 0.41 eV at +5. Each form that we had reached so was also tried in PBEsol at any nearby charge where it seemed promising, and only the best were supplied.", "But for what was supplied, only its likeliest places and some random ones were calculated, so a lower one may have been missed.", "A guest that takes a host atom's site, and leaves that atom between the others, can count as this defect too, but the search often misses such forms. The values aren't compared with those of the two as separate defects, which may cost less.", "Only the nearest neighbours are listed, so longer bonds may be left out.", "Every value leaves out spin–orbit coupling, which in r²SCAN narrows the host's gap by 0.02 eV (1%).", "The host was relaxed with its symmetry kept. On a coarser k-mesh that both codes took, VASP's gap with the supercell's PAW files differs from our DFT code's in HSE06 by −0.065 eV (−2.1%), and in DD-RSH-CAM by −0.062 eV (−1.7%). The conduction-band bottom is set by our DFT code's gap, so depths below it from VASP's cells would change by as much against VASP's own.", "DD-RSH-CAM's share of exact exchange comes from the electronic permittivity in r²SCAN, and wasn't made self-consistent. Fitted to the screening in the random-phase approximation on r²SCAN's bands, its inverse range is 1.40 Å⁻¹.", "The search can still miss a lower structure. In 91 settled defects of a random sample, twelve further random starting structures at each charge that they held lowered the least energy at some Fermi level by over 0.1 eV in 11, in r²SCAN's first supercell. The median of those falls was 0.4 eV (17% of the gap), and the largest 1.9 eV. Counting unstable charges too, 27 of 424 states fell by over 0.1 eV. This record's values include no such further random structures.", "At a charge of +4 and +3, the stage with random starts replaced the search's earlier state, for a gain of under 0.5 eV. That earlier state didn't go on to any larger supercell or hybrid, where it could be the lower. ", "To scale any error here, 0.1 eV is 3.3% of this crystal's gap in HSE06. The tests and other runs of ours that the methods' notes cite mostly used earlier builds of the programs."], "on r²SCAN": ["Aligned by the mean electrostatic potential, HSE06's valence-band top lies 0.37 eV below r²SCAN's, and its conduction-band bottom 0.55 eV above r²SCAN's, whose gap is 2.14 eV with the supercell's settings. Unless it is said below, a deep level stays put while those edges move, so its depth changes by that edge's shift.", "With r²SCAN, VASP also relaxed the states that are stable or nearly so in a larger supercell, of 115 atoms whose images lie 12.2 Å apart, and corrected them likewise. That changed their energies by +0.36 eV at +6, +0.32 eV at +5, +0.08 eV at +4, +0.11 eV at +3, −0.08 eV at +2, +0.01 eV at +1 and 0.00 eV at 0. The results include those changes, while the structures and the relaxation that follows a capture are the first cell's. Any other charge takes the change of the nearest one that was repeated, or of that one's earlier structure where the larger cell chose another. Counting from the valence-band top, and with the structures that the larger cell chose, the first cell alone gave (+6/+5) at 1.51 eV; (+5/+4) at 1.73 eV; (+4/+2) at 1.75 eV; (+2/+1) at 1.85 eV; (+1/0) at 2.22 eV. A still larger cell might move (+5/+4) and the formation energy by up to as much again, either way.", "The level (+4/+2) takes more than one electron at once (negative U), and there the charge +3 lies 0.16 eV higher.", "At a charge of +4, with two unpaired electrons and 79% of the atoms' spin on one Mo, it has 6 O at 1.97 to 2.12 Å, and 2 O atoms have moved 0.8 Å towards it. At a charge of +5, with one unpaired electron and 68% of the atoms' spin on one Mo, it has 5 O at 1.73 to 1.99 Å, and one Ti atom has moved 4.6 Å away from it. At a charge of +2, with four unpaired electrons and 71% of the atoms' spin on one Mo, it has 4 O at 2.03 Å, and one Pb atom has moved 1.0 Å away from it. At a charge of +6, it has 5 O at 1.74 to 1.96 Å, and one Ti atom has moved 4.7 Å away from it. At a charge of +1, with three unpaired electrons and 72% of the atoms' spin on one Mo, it has 4 O at 2.07 Å, and one Pb atom has moved 1.0 Å away from it.", "From its element at 0 K, whatever else that would form, it costs 1.07 eV less.", "At a charge of +5 the defect can capture an electron from the conduction-band bottom, which frees 1.57 eV. Its luminescence isn't settled, since with the atoms held the charge of +4 didn't stay on the defect, so these numbers are only for information. The atoms then rearrange, by 46.4 amu^½ Å in mass-weighted distance, and give 0.38 eV to phonons, so the emission peaks at 1.19 eV. Of that relaxation, 0.11 eV is the correction for the cell's size, mostly for the ions' polarisation beyond it. The motion and its forces are only those within the cell. An atom moves by 1.5 Å or more, even to the nearest copy of the final structure. Any error in HSE06's gap passes into these energies. So this capture's relaxation may include a step from one well to another, which one pair of parabolas doesn't describe, and no phonon energy, Huang–Rhys factor, barrier or width is given. The guest has a host atom's site at a charge of +5 but not at +4, so the zero-phonon line and any relaxation energy include that rearrangement, which a capture may not bring about.", "Where Mo has a partly filled d or f shell, its levels are less sure, since r²SCAN misplaces such a shell. No run was made at a negative charge, since the search stops where PBEsol shows no level of the defect's own for more electrons, so such a state isn't ruled out. At a charge of +6 the correction for the cell's size is 2.9 eV. It takes the charge as a point, and hasn't been tested here at so high a charge, so what rests on that state is less sure than usual.", "O₂ is taken as no richer than at 1000 K and 1 bar, and all else is at 0 K. With the Fermi level less than 0.94 eV above the valence-band top its energy is below zero, so it would form until it had pushed the Fermi level back.", "The size correction reaches 2.9 eV in the first supercell, so the energy at a charge of +6, +5 and +4 is less sure. The charge +5 is stable by only 0.01 eV, which is within this method's error, so it may not be stable at all. Its structure at a charge of 0 isn't described here, and may differ by bonds that are broken or made. In such a compound of Pb and Ti, HSE06's gap may be too wide as well as too narrow, and the levels' depths err with it. The edges' error also passes into the formation energies of charged states, and of those with a shallow or localised carrier.", "The chemical potentials rest on energies at 0 K in r²SCAN, by our DFT code, of the elements, the host and any competing phases, each relaxed within its symmetry and searched for lower magnetic states in small cells. Those phases were picked from lists of known and predicted crystals by earlier calculations and learned potentials' estimates, so one may have been missed. Unmeasured cells that seem to be only the host with a little of the guest weren't counted.", "At a charge of +6 and +5 it has in effect taken one Ti's site in the first supercell, so the atom without a site is the host's."], "on HSE06": ["Our DFT code then relaxed the perfect cell and eleven of the defect's structures in HSE06, on the same lattice. The perfect cell's atoms moved by up to 0.04 Å, which gained 0.22 eV, and the defect's structures were given the same moves beforehand. The valence-band top and the gap of 3.12 eV are HSE06's by our DFT code for the crystal's own cell, whose atoms were relaxed likewise, but on a k-mesh and with its symmetry kept. That widened the gap by 0.06 eV.", "At each structure's end our DFT code searched for a lower electronic state, with the net spin free. The atoms were held in that search, so it can miss a state that is lower only once they have moved. For the states that count it found none more than 0.03 eV lower.", "Last, this hybrid relaxed the defect straight from each supplied structure. At +6 and +5 that gave the state that counts, whose gain on relaxing is from there.", "With r²SCAN, VASP also relaxed the states that are stable or nearly so in a larger supercell, of 115 atoms whose images lie 12.2 Å apart, and corrected them likewise. That changed their energies by +0.36 eV at +6, +0.32 eV at +5, +0.08 eV at +4, +0.11 eV at +3, −0.08 eV at +2, +0.01 eV at +1 and 0.00 eV at 0. HSE06 wasn't run in that cell, and its energies at those charges are given the same changes. A still larger cell might move a level by up to as much again, either way. Any other charge takes the change of the nearest one that was repeated, or of that one's earlier structure where the larger cell chose another.", "As the Fermi level rises through the gap, the defect's charge goes from +6 to +5, then +4, then +2, then +1, then 0. (+6/+5) lies 1.33 eV above the valence-band top and 1.79 eV below the conduction-band bottom. (+5/+4) lies 1.43 eV above the valence-band top and 1.69 eV below the conduction-band bottom. (+4/+2) lies 1.73 eV above the valence-band top and 1.38 eV below the conduction-band bottom. It takes more than one electron at once (negative U), and there the charge +3 lies 0.23 eV higher. (+2/+1) lies 2.18 eV above the valence-band top and 0.94 eV below the conduction-band bottom. (+1/0) lies 2.42 eV above the valence-band top and 0.70 eV below the conduction-band bottom. No negative state was found to be stable in the gap.", "Counting from the valence-band top, the study from r²SCAN's energies, in HSE06's gap of 3.06 eV on r²SCAN's structure, has (+6/+5) at 1.47 eV; (+5/+4) at 1.49 eV; (+4/+2) at 1.67 eV; (+2/+1) at 1.94 eV; (+1/0) at 2.21 eV.", "At a charge of +4, with two unpaired electrons and 70% of the atoms' spin on one Mo, it has 6 O at 1.95 to 2.11 Å, and 2 O atoms have moved 0.8 Å towards it. At a charge of +5, with one unpaired electron and 70% of the atoms' spin on one Mo, it has 5 O at 1.71 to 1.99 Å, and one Ti atom has moved 4.7 Å away from it. At a charge of +6, it has 5 O at 1.71 to 1.95 Å, and one Ti atom has moved 4.7 Å away from it. At a charge of +2, with four unpaired electrons and 63% of the atoms' spin on one Mo, it has 4 O at 2.02 Å, and one Pb atom has moved 1.0 Å away from it. At a charge of +1, with three unpaired electrons and 69% of the atoms' spin on one Mo, it has 4 O at 2.06 Å, and one Pb atom has moved 1.0 Å away from it.", "The defect's own relaxation in HSE06 gained 0.10 eV at +6, 0.08 eV at +5, 0.04 eV at +4, 0.04 eV at +3, 0.02 eV at +2, 0.03 eV at +1 and 0.03 eV at 0.", "At a charge of +5 the defect can capture an electron from the conduction-band bottom, which frees 1.69 eV. Its luminescence isn't settled, since the larger supercell changed its two charges' energies unequally, and gave no relaxation energy that applies to it. The atoms then rearrange, by 46.7 amu^½ Å in mass-weighted distance. An atom moves by 1.5 Å or more, even to the nearest copy of the final structure. Any error in HSE06's gap passes into these energies. So this capture's relaxation may include a step from one well to another, which one pair of parabolas doesn't describe, and no phonon energy, Huang–Rhys factor, barrier or width is given. The two charges' structures weren't found in matching places and orientations, and copies that are alike in the crystal can differ in energy in this supercell at its one k-point. So the final state was relaxed again from its copy nearest the initial structure, and ended 0.12 eV higher. The guest has a host atom's site at a charge of +5 but not at +4, so the zero-phonon line and any relaxation energy include that rearrangement, which a capture may not bring about.", "Where Mo has a partly filled d or f shell, its levels are less sure, since its starting structures and spins come mostly from semilocal functionals, and a hybrid too can misplace such a shell. No run was made at a negative charge, since the search stops where PBEsol shows no level of the defect's own for more electrons, so such a state isn't ruled out. At a charge of +6 the correction for the cell's size is 1.1 eV. It takes the charge as a point, and hasn't been tested here at so high a charge, so what rests on that state is less sure than usual.", "The charges +5 and +1 are stable by 0.12 eV at most, which is within this method's error, so they may not all be stable. In such a compound of Pb and Ti, HSE06's gap may be too wide as well as too narrow, and the levels' depths err with it.", "At a charge of +6 and +5 it has in effect taken one Ti's site in the first supercell, so the atom without a site is the host's."], "on DD-RSH-CAM": ["Our DFT code then relaxed the perfect cell and eleven of the defect's structures in DD-RSH-CAM, on the same lattice. The perfect cell's atoms moved by up to 0.05 Å, which gained 0.43 eV, and the defect's structures were given the same moves beforehand. The valence-band top and the gap of 3.86 eV are DD-RSH-CAM's by our DFT code for the crystal's own cell, whose atoms were relaxed likewise, but on a k-mesh and with its symmetry kept. That widened the gap by 0.10 eV. DD-RSH-CAM's share of exact exchange falls from 100% at short range to 17% at long range, which is the inverse of the crystal's electronic permittivity, and is half way between at 0.3 Å. Where a band edge is made of d levels whose shell isn't full, DD-RSH-CAM's gap can be far too wide: by 1 to 3 eV in the monoxides from MnO to NiO (Liu et al., 2020, J. Phys.: Condens. Matter 32, 015502). In our tests it is 0.7 eV too wide in TiO₂, whose shell is empty, and in LiCoO₂, whose cobalt has no moment, it is 6.5 eV where HSE06 gives 4.2.", "At each structure's end our DFT code searched for a lower electronic state, with the net spin free. The atoms were held in that search, so it can miss a state that is lower only once they have moved. For the states that count it found none more than 0.03 eV lower.", "Last, this hybrid relaxed the defect straight from each supplied structure. At +6 and +5 that gave the state that counts, whose gain on relaxing is from there.", "With r²SCAN, VASP also relaxed the states that are stable or nearly so in a larger supercell, of 115 atoms whose images lie 12.2 Å apart, and corrected them likewise. That changed their energies by +0.36 eV at +6, +0.32 eV at +5, +0.08 eV at +4, +0.11 eV at +3, −0.08 eV at +2, +0.01 eV at +1 and 0.00 eV at 0. DD-RSH-CAM wasn't run in that cell, and its energies at those charges are given the same changes. A still larger cell might move a level by up to as much again, either way. Any other charge takes the change of the nearest one that was repeated, or of that one's earlier structure where the larger cell chose another.", "As the Fermi level rises through the gap, the defect's charge goes from +6 to +4, then +2, then +1, then 0. (+6/+4) lies 1.52 eV above the valence-band top and 2.34 eV below the conduction-band bottom. It takes more than one electron at once, but there the charge +5 lies 0.01 eV higher, so near that a negative U isn't shown. (+4/+2) lies 1.99 eV above the valence-band top and 1.87 eV below the conduction-band bottom. It takes more than one electron at once (negative U), and there the charge +3 lies 0.40 eV higher. (+2/+1) lies 2.63 eV above the valence-band top and 1.23 eV below the conduction-band bottom. (+1/0) lies 2.78 eV above the valence-band top and 1.08 eV below the conduction-band bottom. No negative state was found to be stable in the gap.", "Counting from the valence-band top, the study from r²SCAN's energies, in HSE06's gap of 3.1 eV, has (+6/+5) at 1.47 eV; (+5/+4) at 1.49 eV; (+4/+2) at 1.67 eV; (+2/+1) at 1.94 eV; (+1/0) at 2.21 eV. That puts (+6/+5) 1.58 eV, (+5/+4) 1.57 eV, (+4/+2) 1.38 eV, (+2/+1) 1.11 eV and (+1/0) 0.85 eV below HSE06's conduction-band bottom.", "At a charge of +4, with two unpaired electrons and 74% of the atoms' spin on one Mo, it has 6 O at 1.96 to 2.11 Å, and 2 O atoms have moved 0.8 Å towards it. At a charge of +6, it has 5 O at 1.69 to 1.94 Å, and one Ti atom has moved 4.7 Å away from it. At a charge of +2, with four unpaired electrons and 66% of the atoms' spin on one Mo, it has 4 O at 2.02 Å, and one Pb atom has moved 1.1 Å away from it. At a charge of +1, with three unpaired electrons and 67% of the atoms' spin on one Mo, it has 4 O at 2.07 Å, and one Pb atom has moved 1.0 Å away from it. At a charge of 0, with two unpaired electrons and 74% of the atoms' spin on one Mo, it has 4 O at 2.07 Å, and one Pb atom has moved 0.9 Å away from it.", "The defect's own relaxation in DD-RSH-CAM gained 0.19 eV at +6, 0.16 eV at +5, 0.08 eV at +4, 0.07 eV at +3, 0.04 eV at +2, 0.04 eV at +1 and 0.06 eV at 0.", "The following capture's numbers are only for information, and aren't settled, since one of its two states isn't counted as stable. At a charge of +6 the defect can capture an electron from the conduction-band bottom, which frees 2.33 eV. The atoms then move, by 2.0 amu^½ Å in mass-weighted distance, and give 0.63 eV to phonons, so the emission peaks at 1.70 eV. Of that relaxation, 0.03 eV is the correction for the cell's size, mostly for the ions' polarisation beyond it. The motion and its forces are only those within the cell. By the forces that set off that motion, the phonons' mean energy is 83 meV, and so the Huang–Rhys factor is 7.6. That makes the band 0.54 eV wide at half its height in the cold, and 0.56 eV at 300 K. The two states' parabolas cross 1.1 eV up, which is the classical barrier to capture without light. Any error in DD-RSH-CAM's gap passes into these energies. This capture is at the level (+6/+5), 1.53 eV above the valence-band top and 2.33 eV below the conduction-band bottom. That isn't among the levels above, since the state at a charge of +5 misses being stable by 0.01 eV where it comes nearest. In that state, with one unpaired electron and 72% of the atoms' spin on one Mo, it has 5 O at 1.69 to 1.99 Å, and one Ti atom has moved 4.7 Å away from it.", "Where Mo has a partly filled d or f shell, its levels are less sure, since its starting structures and spins come mostly from semilocal functionals, and a hybrid too can misplace such a shell. No run was made at a negative charge, since the search stops where PBEsol shows no level of the defect's own for more electrons, so such a state isn't ruled out. At a charge of +6 the correction for the cell's size is 0.9 eV. It takes the charge as a point, and hasn't been tested here at so high a charge, so what rests on that state is less sure than usual.", "The charge +1 is stable by only 0.07 eV, which is within this method's error, so it may not be stable at all.", "At a charge of +6 it has in effect taken one Ti's site in the first supercell, so the atom without a site is the host's."]}, "run_times": ["HSE06 single point, with a search for lower states, in our DFT code (60 atoms): 396 s on 8 vCPUs (AMD EPYC).", "HSE06 relaxation, with a search for lower states, in our DFT code, 10 runs (60 to 61 atoms): 192 to 1,499 s each on 8 vCPUs (AMD EPYC, Intel Xeon).", "HSE06 band edges of the host in our DFT code (5 atoms): 8 s on 16 vCPUs (AMD EPYC).", "HSE06 relaxation of the host's own cell in our DFT code (5 atoms): 46 s on 8 vCPUs (Intel Xeon).", "HSE06 band edges of the host in our DFT code (5 atoms): 23 s on 8 vCPUs (Intel Xeon).", "DD-RSH-CAM single point, with a search for lower states, in our DFT code (60 atoms): 433 s on 8 vCPUs (AMD EPYC).", "DD-RSH-CAM relaxation, with a search for lower states, in our DFT code, 10 runs (60 to 61 atoms): 430 to 3,672 s each on 8 vCPUs (AMD EPYC, Intel Xeon).", "DD-RSH-CAM band edges of the host in our DFT code (5 atoms): 13 s on 16 vCPUs (AMD EPYC).", "DD-RSH-CAM relaxation of the host's own cell in our DFT code (5 atoms): 74 s on 8 vCPUs (Intel Xeon).", "DD-RSH-CAM band edges of the host in our DFT code (5 atoms): 29 s on 8 vCPUs (AMD EPYC).", "HSE06 relaxation, with a search for lower states, in our DFT code, 3 runs (61 atoms): 19 to 31 s each on one H100.", "HSE06 single point, with a search for lower states, in our DFT code (61 atoms): 15 s on one H100.", "DD-RSH-CAM relaxation, with a search for lower states, in our DFT code, 2 runs (61 atoms): 28 to 38 s each on one H100.", "DD-RSH-CAM single point, with a search for lower states, in our DFT code (61 atoms): 32 s on one H100.", "HSE06 single point of a reference in our DFT code (1 atoms): 21 s on 8 vCPUs (AMD EPYC).", "r²SCAN single point, with a search for lower states, in our DFT code, 7 runs (60 to 61 atoms): 57 to 155 s each on 8 vCPUs (AMD EPYC 9755, Intel Xeon).", "r²SCAN single point of a reference in our DFT code (1 atoms): 4 s on 8 vCPUs (AMD EPYC).", "G₀W₀ of the host in our DFT code (5 atoms): 7 s on 16 vCPUs (AMD EPYC).", "G₀W₀ of a doped supercell in our DFT code (61 atoms): 152 s on 16 vCPUs (AMD EPYC)."]}